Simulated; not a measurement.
{"formula": "FeNi3", "space_group": "P6_3/mmc", "property": "magnetic moments under pressure", "method": {"name": "r²SCAN, from cells of slightly less and more volume with the shape and atoms relaxed, at 0 K", "program": "dft", "known_error": "In our tests of r²SCAN on three strongly magnetic metals, the net moment's fall with pressure was within 12% of the measured one in two of them, but three times too small in YFe₂, and in 29 crystals whose d ln m/d ln V was 1 or more, another meta-GGA found no magnetic order in half, and typically differed by a factor of two in the rest."}, "notes": ["The remaining notes are on the crystal's structure and ground state.", "r²SCAN puts the magnetic metals Cr, Fe and Co too low in energy beside many of their compounds, so one that has been made can seem unstable, most of all where that element is among its competing phases.", "r²SCAN can give a metal moments that are too large, or that the real one lacks, and can choose the wrong order."], "values": {"log_moment_slope_with_log_volume": 0.44, "hydrostatic_bulk_modulus_GPa": 212}, "structure": {"cell": {"a": 4.977, "c": 4.04}, "sites": [["Fe", "2c", "1/3", "2/3", 0.25], ["Ni", "6h", 0.8352, 0.6704, 0.25]], "relaxed_in": "r²SCAN", "starting_structure": "a calculated one from the Alexandria database"}, "ground_state": {"method": "r²SCAN", "program": "dft", "energy_above_hull_meV_per_atom": 21, "magnetic_order": "ferromagnetic"}, "notes_on_the_results": {"notes": ["With 2% less and more volume (steps of 0.02 in ln V), and the shape and atoms relaxed, in the same magnetic order, the pressure changes by +4.45 and −4.05 GPa, which is a bulk modulus of 212 GPa. Each 1% of volume changes a by 0.33% and c by 0.34%.", "The integral of the spin density's size, which is 1.55 μB per atom, changes by −0.90% when squeezed and by +0.85% when stretched, so d ln m/d ln V is 0.44. The net moment changes by −0.034 and +0.032 μB per formula unit.", "The remaining notes are on the crystal's structure and ground state.", "The crystal lies 21 meV per atom above another structure of this formula, a measured one (COD 9013941) in space group Pm-3m."]}, "run_times": {"this_property": ["r²SCAN relaxation in a fixed cell, 5 runs (8 atoms, 1,200 k-points, spin-polarised): from 9 s (1 step) to 17 s (3 steps) on 16 vCPUs (AMD EPYC), summing to 65 s."]}}